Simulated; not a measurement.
{"formula": "C3H5CdNO2S", "space_group": "P2_12_12_1", "property": "spin–orbit splittings at the band edges", "method": {"name": "r²SCAN with spin–orbit coupling", "program": "dft", "known_error": "In our tests on 11 semiconductors with no atom heavier than tellurium, r²SCAN's split-off energies were typically 5% under the measured ones (in Carrier and Wei, arXiv:cond-mat/0403409), while its gaps are usually too narrow, and its spin splittings have had only one test against measurement (Sakano et al., arXiv:1205.3005)."}, "notes": ["The bands, and so the gap, were made self-consistent with spin–orbit coupling, with no atom moved.", "Coordinates of k are in the reciprocal axes of the conventional cell.", "The remaining notes are on the crystal's structure and ground state.", "The gap in r²SCAN+rVV10 is typically 20 to 30% too narrow, by our tests."], "values": {"r²SCAN_gap_without_the_coupling_eV": 3.77, "r²SCAN_gap_with_the_coupling_eV": 3.76, "valence_top_at": "near k = (0.48, 0, 0.02)", "conduction_bottom_at": "Γ", "valence_spin_splitting_meV": 4, "conduction_spin_splitting_meV": 0, "conduction_spin_splitting_coefficient_α_eV_Å": "under 0.05"}, "structure": {"cell": {"a": 5.583, "b": 9.466, "c": 9.488}, "sites": [["N", "4a", 0.0506, 0.007, 0.4244], ["H", "4a", 0.0048, 0.3983, 0.4532], ["H", "4a", 0.0158, 0.4659, 0.1667], ["H", "4a", 0.0678, 0.4905, 0.6116], ["H", "4a", 0.1466, 0.6979, 0.0739], ["H", "4a", 0.1955, 0.065, 0.3944], ["Cd", "4a", 0.1472, 0.8374, 0.5919], ["C", "4a", 0.0476, 0.6429, 0.8623], ["C", "4a", 0.1251, 0.6011, 0.0115], ["C", "4a", 0.1302, 0.4696, 0.5048], ["O", "4a", 0.1128, 0.0737, 0.6987], ["O", "4a", 0.1647, 0.745, 0.8099], ["S", "4a", 0.1305, 0.6351, 0.4042]], "relaxed_in": "r²SCAN+rVV10", "starting_structure": "a measured one from the Crystallography Open Database"}, "ground_state": {"method": "r²SCAN+rVV10", "program": "dft", "energy_above_hull_meV_per_atom": 152, "magnetic_order": "none"}, "notes_on_the_results": {"notes": ["Without the coupling, neither edge is a threefold level that lies clear of the other bands, so no split-off energy is given.", "Spins at the valence edge: the band's two branches lie 3.7 meV apart. The edge lies 0.027 Å⁻¹ from the zone-boundary point k = (0.5, 0, 0), where time reversal makes them meet, and 5.0 meV higher than the band there. That is more than the splitting, so the edge has been moved by something else, and no linear coefficient describes it.", "Spins at the conduction edge: the band's two branches lie within 1 meV of each other. Near Γ they have no splitting that is linear in k, or one with a coefficient under 0.05 eV Å. The fit gives about 0.005, which is too small to be resolved here."]}, "run_times": {"this_property": ["r²SCAN single point (52 atoms, 24 k-points): 27 s on 4 vCPUs (AMD EPYC).", "r²SCAN single point (52 atoms, 72 k-points): 17 s on 16 vCPUs (AMD EPYC).", "r²SCAN single point with band energies, 3 runs (52 atoms, 24 k-points): from 12 s (bands at 7 k-points) to 35 s (bands at 58 k-points) on 16 vCPUs (AMD EPYC), summing to 64 s.", "r²SCAN+SOC single point with band energies (52 atoms, 24 k-points, with a search for the band edges over many further k-points): 2.9 min on 16 vCPUs (AMD EPYC).", "Together these used 70 vCPU-minutes."]}}